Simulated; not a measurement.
{"formula": "La2Ni3", "space_group": "Immm", "property": "Bader charges", "method": {"name": "r²SCAN, with Bader's analysis of the density", "program": "our DFT code", "known_error": "In our tests on over 100 crystals, our DFT code's and VASP's mean charges of an element differed by 0.01 e in the median, and by about 0.3 e at most, in perchlorates, where our DFT code's match a calculation with all the electrons."}, "notes": ["Sites are numbered by element in the order of the structure's list, and are given only where an element's atoms differ by 0.05 e or more.", "A Bader charge is not an oxidation state: in a salt it's usually smaller, and in an alloy it also counts how the atoms share the space.", "Our own script averages the atoms' charges, and gives any maximum of the density on a bond between two like atoms of a non-metal or metalloid to those atoms.", "Electrons between the atoms, as in an electride, count as an atom's unless the density has a maximum there."], "caution": "The crystal's structure or ground state is in some doubt; see the notes after the results.", "values": {"mean_charges_e": {"La": 1.14, "Ni": -0.76}, "charges_of_unlike_sites_e": {"Ni1": -0.72, "Ni2": -0.78}, "mean_basin_volumes_Å3": {"La": 21.9, "Ni": 17.0}}, "structure": {"cell": {"a": 4.47, "b": 5.016, "c": 8.466}, "sites": [["La", "4i", 0, 0, 0.3114], ["Ni", "2b", 0, 0.5, 0.5], ["Ni", "4g", 0, 0.2351, 0]], "relaxed_in": "r²SCAN", "starting_structure": "a calculated one from the Alexandria database"}, "ground_state": {"method": "r²SCAN", "program": "our DFT code", "energy_above_hull_meV_per_atom": 2, "magnetic_order": "antiferromagnetic"}, "notes_on_the_results": {"notes": ["The remaining notes are on the crystal's structure and ground state.", "Only some starts reach its moments, and DFT often gives such a metal moments that the real one lacks, so this one's may not be real."]}, "run_times": {"this_property": ["Our DFT code, r²SCAN single point with Bader charges (10 atoms, 512 k-points, spin-polarised): 42 s on 16 vCPUs (Intel Xeon)."]}}